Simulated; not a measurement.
{"formula": "AcCuGa6", "space_group": "P4/mmm", "property": "relaxed structure and formation energy", "method": {"name": "r²SCAN", "program": "dft", "known_error": "On alloys and other crystals with few anions or none in our tests, it missed measured formation enthalpies by 0.05 eV per atom and volumes by 1.5% on average."}, "notes": ["A learned potential took the relaxation's first steps, and DFT finished it. No distortion of lower symmetry was looked for, except any that an order of spins or orbitals brings, so the crystal may be unstable against one.", "The values with spin–orbit coupling rest on a further run, with no atom moved. All the others leave it out.", "The hull is built from a list of measured and predicted phases of these elements, in the same method. Most of those were relaxed by a learned potential and then loosely by DFT, which in a few left the potential's cell as it was.", "In our tests the cohesive energies of 22 transition metals missed by 0.4 eV per atom on average, and a compound carries its elements' errors in proportion.", "The states at the Fermi level are averaged over about 0.1 eV.", "A label such as Ga1 counts that element's sites, in the structure's order.", "The formation energy is relative to fcc Ac, fcc Cu and α-Ga.", "Our list of phases has no other structure of this formula, so none was compared.", "Actinium has no stable isotope, so this crystal is radioactive."], "values": {"formation_energy_eV_per_atom": -0.412, "energy_above_hull_meV_per_atom": 0, "cohesive_energy_eV_per_atom": 3.47, "band_gap_eV": 0.0, "states_at_fermi_level_per_eV_per_atom": 0.2, "unenhanced_sommerfeld_coefficient_mJ_per_K2_per_mol_of_atoms": 0.47, "density_g_per_cm3": 7.66, "volume_Å3_per_atom": 19.21, "magnetic_order": "none", "formation_energy_with_spin_orbit_eV_per_atom": -0.41, "band_gap_with_spin_orbit_eV": 0.0, "states_at_fermi_level_with_spin_orbit_per_eV_per_atom": 0.19, "dimensions_of_bonding": 3, "is_polar": false, "nearest_neighbours_Å": {"Ga–Ga": 2.49, "Cu–Ga": 2.57, "Ac–Ga": 3.39}, "neighbours": {"Ac": "16 Ga (8 at 3.39 and 8 at 3.41 Å)", "Cu": "8 Ga at 2.57 Å [cube]", "Ga1": "5 Ga (1 at 2.49 and 4 at 2.60 Å) and 4 Ac at 3.39 Å", "Ga2": "7 Ga (1 at 2.54, 2 at 2.60 and 4 at 3.16 Å), 2 Cu at 2.57 Å and 2 Ac at 3.41 Å"}, "shortest_distances_of_other_pairs_Å": {"Ac–Cu": 3.85}, "lowest_mixture_of_other_formulas": [{"formula": "Ac2CuGa10", "space_group": "I4/mmm", "share_of_atoms": 0.812, "formation_energy_eV_per_atom": -0.467, "structure_is_by_analogy": true}, {"formula": "CuGa2", "space_group": "Fm-3m", "share_of_atoms": 0.188, "formation_energy_eV_per_atom": -0.099, "structure_is_by_analogy": true}], "energy_above_that_mixture_meV_per_atom": -14}, "structure": {"cell": {"a": 4.465, "c": 7.71}, "sites": [["Ac", "1a", 0, 0, 0], ["Cu", "1b", 0, 0, 0.5], ["Ga", "2h", 0.5, 0.5, 0.1616], ["Ga", "4i", 0, 0.5, 0.335]], "relaxed_in": "r²SCAN", "before_relaxation": {"source": "a calculated one from the Alexandria database", "space_group": "P4/mmm", "cell": {"a": 4.5, "c": 7.823}, "sites": [["Ac", "1a", 0, 0, 0], ["Cu", "1b", 0, 0, 0.5], ["Ga", "2h", 0.5, 0.5, 0.1599], ["Ga", "4i", 0, 0.5, 0.334]]}}, "notes_on_the_results": {"notes": ["The CuGa₂ in the mixture lies 21 meV per atom below a measured form, which is in space group P4/mmm (COD 1524302).", "The relaxed crystal is itself among the listed phases, one from Alexandria.", "No moments survive from a start with parallel spins.", "Its electrons could fill whole bands, but these overlap the next by at least 1.64 eV."]}, "run_times": {"relaxation_and_ground_state": ["The learned potential PET-MAD, first guess at the structure, which DFT may not use (8 atoms): 14 s on 4 vCPUs (Intel Xeon).", "r²SCAN single point, 4 runs (8 atoms): from 7 s (192 k-points, light settings) to 59 s (576 k-points) on 4 vCPUs (Intel Xeon), summing to 2.2 min.", "r²SCAN relaxation (8 atoms, 294 k-points, 4 steps): 6 s on one H100 GPU.", "r²SCAN single point with band energies (8 atoms, 294 k-points, bands at 160 k-points): 70 s on 4 vCPUs (Intel Xeon Platinum 8488C).", "r²SCAN single point with density of states (8 atoms, 128 k-points, 1,024-point k-mesh for the density of states): 25 s on 4 vCPUs (Intel Xeon 6975P-C).", "r²SCAN+SOC single point with density of states (8 atoms, 128 k-points, 1,024-point k-mesh for the density of states): 8 s on one H100 GPU.", "Together these used 16 vCPU-minutes and 13 s of an H100."]}}